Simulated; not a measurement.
{"formula": "La3Pt2Si3", "space_group": "Cmcm", "property": "Bader charges", "method": {"name": "r²SCAN, with Bader's analysis of the density", "program": "our DFT code", "known_error": "In our tests on over 100 crystals, our DFT code's and VASP's mean charges of an element differed by 0.01 e in the median, and by about 0.3 e at most, in perchlorates, where our DFT code's match a calculation with all the electrons."}, "notes": ["Sites are numbered by element in the order of the structure's list, and are given only where an element's atoms differ by 0.05 e or more.", "A Bader charge is not an oxidation state: in a salt it's usually smaller, and in an alloy it also counts how the atoms share the space.", "Our own script averages the atoms' charges, and gives any maximum of the density on a bond between two like atoms of a non-metal or metalloid to those atoms.", "Electrons between the atoms, as in an electride, count as an atom's unless the density has a maximum there.", "The values leave out spin–orbit coupling."], "values": {"mean_charges_e": {"La": 1.57, "Pt": -1.58, "Si": -0.52}, "charges_of_unlike_sites_e": {"La1": 1.52, "La2": 1.59, "Si1": -0.85, "Si2": -0.35}, "mean_basin_volumes_Å3": {"La": 22.3, "Pt": 26.5, "Si": 22.3}}, "structure": {"cell": {"a": 4.285, "b": 11.17, "c": 15.609}, "sites": [["La", "4c", 0, 0.0688, 0.25], ["La", "8f", 0, 0.3548, 0.0934], ["Pt", "8f", 0, 0.359, 0.6178], ["Si", "4c", 0, 0.7757, 0.25], ["Si", "8f", 0, 0.0797, 0.0503]], "relaxed_in": "r²SCAN", "starting_structure": "a calculated one from the Alexandria database"}, "ground_state": {"method": "r²SCAN", "program": "our DFT code", "energy_above_hull_meV_per_atom": 20, "magnetic_order": "none"}, "run_times": {"this_property": ["Our DFT code, r²SCAN single point with Bader charges (16 atoms, 288 k-points): 18 s on 16 vCPUs (AMD EPYC)."]}}